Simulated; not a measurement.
{"formula": "ZrPtSi", "space_group": "Pnma", "property": "shifts of the vibrations at Γ with pressure", "method": {"name": "harmonic modes at Γ, from force constants by perturbation theory in r²SCAN, in cells with 2% less and more volume, with the shape and atoms relaxed", "program": "The DFT code, with our own scripts for the modes and their slopes", "known_error": "In our only test on a metal, Sb, the slope was nearly twice the measured one, while in 14 insulators without moments, half of 62 measured slopes, all under 10 cm⁻¹ per GPa, were met within 0.4."}, "notes": ["A Grüneisen parameter is −d ln ν/d ln V, and a slope is that times the frequency over the bulk modulus, both at zero pressure and 0 K.", "In our tests, two codes' Grüneisen parameters differed by up to 0.15 for lines above 170 cm⁻¹, and mostly by up to 0.4 for those from 90 to 150, and none under 90 was compared. For a line near 90 cm⁻¹ that pressure softens fast, they were −5.9 and −4.4.", "In our tests on 20 non-magnetic metals in r²SCAN, 1.5 times the k-points along each axis changed the highest line's Grüneisen parameter by 3% or less in 18, and by 10 and 14% in the other two.", "The k-points can move a metal's low modes far: in our tests a denser mesh raised one by half in one metal, and made a large imaginary one real in another.", "The values leave out spin–orbit coupling."], "caution": "Some of these results are doubtful; see the notes after them.", "structure": {"cell": {"a": 6.629, "b": 3.912, "c": 7.567}, "sites": [["Zr", "4c", 0.024, 0.25, 0.1781], ["Pt", "4c", 0.1453, 0.25, 0.5647], ["Si", "4c", 0.2641, 0.25, 0.8785]], "relaxed_in": "r²SCAN", "starting_structure": "a measured one from the Crystallography Open Database"}, "values": {"highest_mode_slope_cm-1_per_GPa": 3.6, "highest_mode_gruneisen_parameter": 1.87, "least_gruneisen_parameter_of_modes_from_50_cm-1": 1.47, "modes": [{"frequency_cm-1": 76, "symmetry": "Au", "allowed_in": "neither Raman nor infrared", "gruneisen_parameter": 3.0, "slope_cm-1_per_GPa": 1.1, "kinetic_energy_and_motion": "Pt 95%"}, {"frequency_cm-1": 90, "symmetry": "B1u", "allowed_in": "infrared", "gruneisen_parameter": 2.1, "slope_cm-1_per_GPa": 1.0, "kinetic_energy_and_motion": "Pt 94%"}, {"frequency_cm-1": 91, "symmetry": "B3u", "allowed_in": "infrared", "gruneisen_parameter": 2.8, "slope_cm-1_per_GPa": 1.3, "kinetic_energy_and_motion": "Pt 85%"}, {"frequency_cm-1": 107, "symmetry": "B1g", "allowed_in": "Raman", "gruneisen_parameter": 2.6, "slope_cm-1_per_GPa": 1.4, "kinetic_energy_and_motion": "Pt 97%"}, {"frequency_cm-1": 108, "symmetry": "Ag", "allowed_in": "Raman", "gruneisen_parameter": 2.1, "slope_cm-1_per_GPa": 1.2, "kinetic_energy_and_motion": "Pt 96%"}, {"frequency_cm-1": 111, "symmetry": "B2g", "allowed_in": "Raman", "gruneisen_parameter": 2.5, "slope_cm-1_per_GPa": 1.4, "kinetic_energy_and_motion": "Pt 97%"}, {"frequency_cm-1": 112, "symmetry": "B3g", "allowed_in": "Raman", "gruneisen_parameter": 2.6, "slope_cm-1_per_GPa": 1.5, "kinetic_energy_and_motion": "Pt 96%"}, {"frequency_cm-1": 121, "symmetry": "Ag", "allowed_in": "Raman", "gruneisen_parameter": 2.4, "slope_cm-1_per_GPa": 1.5, "kinetic_energy_and_motion": "Pt 93%"}, {"frequency_cm-1": 123, "symmetry": "B2g", "allowed_in": "Raman", "gruneisen_parameter": 2.7, "slope_cm-1_per_GPa": 1.7, "kinetic_energy_and_motion": "Pt 98%"}, {"frequency_cm-1": 147, "symmetry": "B2u", "allowed_in": "infrared", "gruneisen_parameter": 2.6, "slope_cm-1_per_GPa": 2.0, "kinetic_energy_and_motion": "Zr 62%, Pt 36%"}, {"frequency_cm-1": 147, "symmetry": "B1g", "allowed_in": "Raman", "gruneisen_parameter": 2.1, "slope_cm-1_per_GPa": 1.6, "kinetic_energy_and_motion": "Zr 91%"}, {"frequency_cm-1": 159, "symmetry": "B3u", "allowed_in": "infrared", "gruneisen_parameter": 2.3, "slope_cm-1_per_GPa": 1.9, "kinetic_energy_and_motion": "Zr 55%, Pt 38%"}, {"frequency_cm-1": 160, "symmetry": "Au", "allowed_in": "neither Raman nor infrared", "gruneisen_parameter": 2.2, "slope_cm-1_per_GPa": 1.8, "kinetic_energy_and_motion": "Zr 97%"}, {"frequency_cm-1": 166, "symmetry": "B1u", "allowed_in": "infrared", "gruneisen_parameter": 2.2, "slope_cm-1_per_GPa": 1.8, "kinetic_energy_and_motion": "Zr 62%, Pt 30%"}, {"frequency_cm-1": 169, "symmetry": "Ag", "allowed_in": "Raman", "gruneisen_parameter": 1.6, "slope_cm-1_per_GPa": 1.4, "kinetic_energy_and_motion": "Zr 82%, Si 16%"}, {"frequency_cm-1": 176, "symmetry": "B3g", "allowed_in": "Raman", "gruneisen_parameter": 2.19, "slope_cm-1_per_GPa": 2.0, "kinetic_energy_and_motion": "Zr 99%"}, {"frequency_cm-1": 179, "symmetry": "B3u", "allowed_in": "infrared", "gruneisen_parameter": 2.0, "slope_cm-1_per_GPa": 1.8, "kinetic_energy_and_motion": "Zr 86%"}, {"frequency_cm-1": 182, "symmetry": "Ag", "allowed_in": "Raman", "gruneisen_parameter": 2.01, "slope_cm-1_per_GPa": 1.9, "kinetic_energy_and_motion": "Zr 90%"}, {"frequency_cm-1": 183, "symmetry": "B2g", "allowed_in": "Raman", "gruneisen_parameter": 1.97, "slope_cm-1_per_GPa": 1.9, "kinetic_energy_and_motion": "Zr 86%"}, {"frequency_cm-1": 202, "symmetry": "B1u", "allowed_in": "infrared", "gruneisen_parameter": 2.02, "slope_cm-1_per_GPa": 2.1, "kinetic_energy_and_motion": "Zr 87%"}, {"frequency_cm-1": 212, "symmetry": "B2g", "allowed_in": "Raman", "gruneisen_parameter": 1.85, "slope_cm-1_per_GPa": 2.0, "kinetic_energy_and_motion": "Zr 99%"}, {"frequency_cm-1": 326, "symmetry": "B3u", "allowed_in": "infrared", "gruneisen_parameter": 2.05, "slope_cm-1_per_GPa": 3.4, "kinetic_energy_and_motion": "Si 90%; stretches Pt–Si"}, {"frequency_cm-1": 332, "symmetry": "B2g", "allowed_in": "Raman", "gruneisen_parameter": 1.47, "slope_cm-1_per_GPa": 2.5, "kinetic_energy_and_motion": "Si 98%; stretches Pt–Si"}, {"frequency_cm-1": 337, "symmetry": "B1u", "allowed_in": "infrared", "gruneisen_parameter": 2.03, "slope_cm-1_per_GPa": 3.5, "kinetic_energy_and_motion": "Si 90%; stretches Pt–Si"}, {"frequency_cm-1": 345, "symmetry": "Ag", "allowed_in": "Raman", "gruneisen_parameter": 1.85, "slope_cm-1_per_GPa": 3.3, "kinetic_energy_and_motion": "Si 87%; stretches Pt–Si"}, {"frequency_cm-1": 346, "symmetry": "Au", "allowed_in": "neither Raman nor infrared", "gruneisen_parameter": 1.74, "slope_cm-1_per_GPa": 3.1, "kinetic_energy_and_motion": "Si 97%; stretches Pt–Si"}, {"frequency_cm-1": 346, "symmetry": "B3u", "allowed_in": "infrared", "gruneisen_parameter": 1.66, "slope_cm-1_per_GPa": 2.9, "kinetic_energy_and_motion": "Si 90%; stretches Pt–Si"}, {"frequency_cm-1": 351, "symmetry": "Ag", "allowed_in": "Raman", "gruneisen_parameter": 1.8, "slope_cm-1_per_GPa": 3.2, "kinetic_energy_and_motion": "Si 88%; stretches Pt–Si"}, {"frequency_cm-1": 352, "symmetry": "B1u", "allowed_in": "infrared", "gruneisen_parameter": 1.5, "slope_cm-1_per_GPa": 2.7, "kinetic_energy_and_motion": "Si 89%; stretches Pt–Si"}, {"frequency_cm-1": 353, "symmetry": "B3g", "allowed_in": "Raman", "gruneisen_parameter": 1.72, "slope_cm-1_per_GPa": 3.1, "kinetic_energy_and_motion": "Si 96%; stretches Pt–Si"}, {"frequency_cm-1": 356, "symmetry": "B2u", "allowed_in": "infrared", "gruneisen_parameter": 1.81, "slope_cm-1_per_GPa": 3.3, "kinetic_energy_and_motion": "Si 89%; stretches Pt–Si"}, {"frequency_cm-1": 369, "symmetry": "B1g", "allowed_in": "Raman", "gruneisen_parameter": 1.75, "slope_cm-1_per_GPa": 3.3, "kinetic_energy_and_motion": "Si 88%; stretches Pt–Si"}, {"frequency_cm-1": 381, "symmetry": "B2g", "allowed_in": "Raman", "gruneisen_parameter": 1.87, "slope_cm-1_per_GPa": 3.6, "kinetic_energy_and_motion": "Si 90%; stretches Pt–Si"}], "bulk_modulus_GPa": 196, "percent_change_of_axes_for_1_percent_of_volume": {"a": 0.36, "b": 0.35, "c": 0.29}}, "ground_state": {"method": "r²SCAN", "program": "dft", "energy_above_hull_meV_per_atom": 0, "magnetic_order": "none"}, "notes_on_the_results": {"notes": ["If it's really a metal, free electrons largely hide the infrared lines.", "A separate calculation of its harmonic spectrum, by frozen waves, found no imaginary mode at its own wavevectors."]}, "run_times": {"this_property": ["r²SCAN relaxation in a fixed cell, 6 runs (12 atoms, 450 k-points): from 13 s (1 step) to 24 s (4 steps) on 16 vCPUs (AMD EPYC), summing to 1.8 min.", "r²SCAN DFPT Γ-point phonons with their ground state, 3 runs (12 atoms, 450 k-points): 16 to 17 min each on 16 vCPUs (AMD EPYC), summing to 48 min.", "Together these used 13 vCPU-hours."]}}